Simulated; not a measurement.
{"formula": "La3Co", "space_group": "Pnma", "property": "plasma frequency and Fermi velocity", "method": {"name": "r²SCAN", "program": "The DFT code and BoltzTraP2 26.3.1", "known_error": "In our tests on 28 metals, its plasma frequencies missed the measured ones by 13% in the median and were mostly too high, most of all in the magnets Fe and FeSn, at 1.7 and 2.6 times the measured."}, "notes": ["BoltzTraP2 interpolated the bands from 1330 irreducible k-points. The sums over the Fermi surface are at 300 K, without spin–orbit coupling. The plasma frequency is Drude's, unscreened. All electrons are taken to have one mean free path λ, which isn't calculated. Correlations that make electrons heavier are left out.", "These are the figures of the magnetic order that is given, and can change much with that order.", "The remaining notes are on the crystal's structure and ground state.", "r²SCAN puts the magnetic metals Cr, Fe and Co too low in energy beside many of their compounds, so one that has been made can seem unstable, most of all where that element is among its competing phases."], "caution": "The crystal's structure or ground state is in some doubt; see the notes after the results.", "values": {"plasma_frequency_eV": 2.0, "rms_fermi_velocity_1e5_m_per_s": 2.21, "resistivity_times_mean_free_path_1e-16_ohm_m2": 28.7, "lowest_plasma_frequency_eV": 1.62, "highest_plasma_frequency_eV": 2.17, "resistivity_times_mean_free_path_along_best_axis_1e-16_ohm_m2": 25.1, "resistivity_times_mean_free_path_along_worst_axis_1e-16_ohm_m2": 39.6, "spin_polarisation_of_current_percent": 22}, "structure": {"cell": {"a": 7.027, "b": 10.043, "c": 6.788}, "sites": [["La", "4c", 0.0777, 0.25, 0.1294], ["La", "8d", 0.1451, 0.0681, 0.672], ["Co", "4c", 0.3658, 0.25, 0.9526]], "relaxed_in": "r²SCAN", "starting_structure": "a calculated one from the Materials Project"}, "ground_state": {"method": "r²SCAN", "program": "dft", "energy_above_hull_meV_per_atom": 29, "magnetic_order": "ferromagnetic"}, "notes_on_the_results": {"notes": ["The plasma frequency is 2.17 eV along a, 2.17 along c and 1.62 along b, with a root mean square of 2.00.", "The resistivity times λ is 25.1 × 10⁻¹⁶ Ω m² along c, 25.4 along a and 39.6 along b, with a harmonic mean of 28.7.", "The mean plasma frequency is 1.57 eV for the majority spin and 1.25 eV for the minority spin, which add in squares. In these sums the two spins have 0.60 and 0.35 states per eV and atom, with root-mean-square velocities of 2.17 and 2.26 × 10⁵ m/s. With one relaxation time, the current's spin polarisation is 22%, in favour of the majority spin.", "The remaining notes are on the crystal's structure and ground state.", "DFT often gives a metal weak moments that the real one lacks, so this one's may not be real."]}, "run_times": {"this_property": ["r²SCAN single point with band energies, 12 runs (16 atoms, 200 k-points, spin-polarised): from 80 s (bands at 36 k-points) to 3.9 min (bands at 96 k-points) on 16 vCPUs, summing to 34 min.", "BoltzTraP2, band interpolation and Boltzmann transport, 5 runs (16 atoms): from 4 s (24 bands, 36 irreducible k-points) to 18 s (26 bands, 1,330 irreducible k-points) on 4 vCPUs (AMD EPYC), summing to 37 s.", "Together these used 9.1 vCPU-hours."]}}